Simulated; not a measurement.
{"formula": "LiFePuO6", "space_group": "P4_2nm", "property": "refractive index and optical absorption", "method": {"name": "r²SCAN by independent particles, moved to HSE06's gap, without excitons, local fields, phonons or spin–orbit coupling", "program": "dft", "known_error": "We have no test on magnets, and in our tests on 54 other crystals with direct gaps over 1.2 eV, it missed the refractive index measured below the gap by 3% on average."}, "notes": ["Spin–orbit coupling, which is left out, splits a partly filled f shell, and may change the gap and this spectrum markedly.", "The onsets share the error of HSE06's gap. We have no test on such magnets, and in our tests on four magnetic dioxides of actinides HSE06 missed the measured gap by 0.3 eV on average.", "The remaining notes are on the crystal's structure and ground state.", "A partly filled 5f shell has several states in r²SCAN, and a calculation can end in one that is up to 0.1 eV per atom above the lowest, with another gap and another ranking of the magnetic orders.", "r²SCAN puts the filled 5f levels of plutonium too high and the empty ones too low, so the real gap may be much wider than r²SCAN's, as it was by 1.5 to 2 eV in our tests of three dioxides.", "With spin–orbit coupling a gap in r²SCAN is usually too narrow, so it needn't be nearer the real one than the gap without.", "r²SCAN can choose the wrong magnetic order, or give one to a crystal that really has none."], "caution": "Some of these results are doubtful; see the notes after them.", "values": {"refractive_index_at_long_wavelengths": 2.63, "electronic_permittivity": 6.9, "refractive_index_at_589_nm": 2.99, "refractive_index_at_589_nm_by_polarisation": {"across c": 2.97, "along c": 3.04}, "birefringence_at_long_wavelengths": 0.188, "birefringence_at_589_nm": 0.074, "abbe_number": null, "onset_of_direct_absorption_at_1_per_μm_eV": 2.49, "onset_above_band_gap_eV": 0.03, "onset_of_direct_absorption_at_10_per_μm_eV": 2.53, "direct_absorption_at_589_nm_per_μm": 0, "efficiency_of_an_ideal_solar_cell_0.5_μm_thick_by_direct_absorption_percent": 12.5}, "structure": {"cell": {"a": 4.871, "c": 8.69}, "sites": [["Li", "2a", 0, 0, 0], ["Fe", "2a", 0, 0, 0.3143], ["Pu", "2a", 0, 0, 0.661], ["O", "4c", 0.1779, 0.1779, 0.4859], ["O", "4c", 0.1894, 0.1894, 0.8176], ["O", "4c", 0.183, 0.183, 0.174]], "relaxed_in": "r²SCAN", "starting_structure": "a calculated one from the Alexandria database"}, "ground_state": {"method": "r²SCAN", "program": "dft", "energy_above_hull_meV_per_atom": 91, "magnetic_order": "antiferromagnetic"}, "notes_on_the_results": {"notes": ["Every transition is moved up by 1.28 eV, which makes the least direct gap 2.49 eV, as in HSE06. The band gap in HSE06 is 2.46 eV, and without phonons nothing is absorbed between the two.", "The transition across r²SCAN's least direct gap is forbidden or nearly so: its Kane energy 2|p|²/m is under 0.01 eV. No transition at that point up to 3.0 eV higher has a mean Kane energy of 1 eV. But absorption is strong just above that gap, so the transition across the least direct gap doesn't describe the edge.", "The polarisations' onsets lie close together: their spread, from where one reaches 1 per μm to where all do, is 0.02 eV.", "Up to 9 eV, the mean ε₂, smoothed by 0.1 eV, has 5 peaks, of which the lowest in energy and the most prominent are 5.9 at 2.9 eV, 7.7 at 3.7 eV, 7.0 at 5.1 eV and 6.7 at 7.0 eV.", "The mean index rises by 0.9328 from 656 to 486 nm, for an Abbe number of 2.1, which doesn't count, since the crystal absorbs at or near those wavelengths.", "Sunlight (AM1.5G) offers 6.7 mA/cm² above the band gap of 2.46 eV, of which a film 500 nm thick on a mirror, with no reflection at its front, absorbs 6.3. With only the radiative loss of a perfect absorber with that gap, a film's efficiency would be 12.5%. That is as uncertain as the absorption near the edge.", "The shift exceeds the gap that it corrects, so the strength of the absorption near the edge is uncertain. Where that absorption is strong, the index is uncertain too, even at long wavelengths. In a magnet one shift for all transitions is crude, and those within an ion's own shell, which colour many such crystals, are missing. With Pu, spin–orbit coupling could lower the edge by anything from almost nothing to about 1.2 eV, and no value from this spectrum is corrected for that. If p, d or f levels of Pu form a band edge, spin–orbit coupling mixes them, which can brighten a weak or forbidden transition, though not one that parity forbids. r²SCAN misplaces the f levels of Pu, so the transitions from or to them are unreliable.", "The remaining notes are on the crystal's structure and ground state.", "The ground state's moments on plutonium are the spins alone, without the orbital moments that spin–orbit coupling brings. The real moments on plutonium, and their order, may be quite different, or they may vanish.", "The ground state's band edges weren't searched for again with spin–orbit coupling, so its gap with that may be too wide."]}, "run_times": {"this_property": ["HSE06 single point with band energies, 2 runs (36 atoms, 3×3×3 k-mesh, bands at 7 k-points, spin-polarised): 16 min each on 16 vCPUs (Intel Xeon).", "PBEsol+U single point, 2 runs (36 atoms, 9 k-points, spin-polarised): 29 to 39 s each on 4 vCPUs (Intel Xeon).", "PBEsol+U search for the lowest filling of the orbitals (36 atoms, 9 k-points, spin-polarised, light settings): 52 s on 4 vCPUs (Intel Xeon).", "r²SCAN single point with independent-particle optics, 2 runs (36 atoms, 128 k-points, spin-polarised): 76 s (1 k-point for the optics, 113 empty bands) and 20 min (163 empty bands, k·p interpolation between the k-points) on 16 vCPUs (Intel Xeon).", "Together these used 14 vCPU-hours."]}}